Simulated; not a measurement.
{"material": "amorphous Sc₀.₉Y₀.₁O₁.₅ on GaN", "family": "amorphous insulators on GaN and silicon carbide", "design": {"channel": "GaN", "host": "Sc", "guest": "Y", "share": 0.1, "nitrogen": 0}, "what": "one cell of amorphous Sc₀.₉Y₀.₁O₁.₅", "formula": "Sc38Y4O63", "method": "Quenched from the melt with the learned potential PET-MAD, which also gave the vibrations, and relaxed with its cell in r²SCAN (our DFT code). The gap with vibrations is from one snapshot, so its difference from the gap at rest is noisy. A gap is at Γ. It passes over one filled level for every 20 anions, and up to as many empty ones that are spread over fewer than ten atoms. Our DFT code is version 0.2.0, and VASP is version 6.6.1, in our patched build r10. PET-MAD gives forces in two ways, as the gradient of its energy and by a quicker direct prediction, which needn't agree with it. This cell was quenched with the gradient, and the glasses in the method's own check against measurements with the direct forces. The optical permittivity is from r²SCAN in VASP.", "check_against_measurements": {"summary": "Barriers for holes were compared with 18 photoemission values from three groups, mostly of simple oxides on GaN. A change of insulator within one group's values was 0.63 eV off, against 1.03 eV for predicting no change, but among the metal oxides alone it was hardly better than predicting no change. Barriers for electrons failed the same check (1.6 eV off, no better than no change), and oxynitrides, the interface's own dipole and the other properties are unchecked.", "properties": {"barrier for holes": {"bar": "missed, with an error in a change of 0.63 eV, where 0.5 was allowed and predicting no change gives 1.03", "least_change_taken_as_resolved": "0.65 eV"}}, "failed": {"barrier for electrons": "an error in a change of 1.63 eV, against a bar of 0.50 and 1.60 for predicting no change"}}, "known_limit": "Against 12 measured cases on GaN and SiC, ten of this method's conduction edges were within about 0.8 eV, as often high as low. MgO's was about 3 eV too low, and that of an oxide of Al and Ti 1.5 eV too high. So a change in the barrier for electrons between insulators was no better than predicting none.", "caveats": ["By our own rule, a cell is partly crystallised if its cations' strongest Bragg peak is over half a perfect crystal's. Glassy ones have 0.15 to 0.4 of it, and some lie between.", "The hybrid's gaps of these glasses can miss those of real films by about 2 eV either way. Silica's is 9.9 eV against a measured 8.9 (Afanas'ev and Stesmans, 2000), and MgO's barriers on GaN are 2.3 eV for holes and 0.1 for electrons, against a measured 1.2 and 2.8 (Supardan and colleagues, 2019)."], "quench_ps": 14.1, "partly_crystallised": false, "density_g_cm3": 3.953, "optical_permittivity_zz": 4.274, "gap_ev": {"r2scan": 4.058, "hse06": 5.255, "dielectric_dependent_pbe0": 5.86, "dielectric_dependent_pbe0_with_vibrations": 5.683}, "cations": {"Sc": {"anions_around": 6.026, "median_bond_angstrom": 2.117}, "Y": {"anions_around": 6.5, "median_bond_angstrom": 2.291}}, "largest_force_left_ev_angstrom": 0.054, "structure_from_learned_potential": {"lattice_angstrom": [[10.907, 0.0, 0.0], [0.0, 10.907, 0.0], [0.0, 0.0, 10.907]], "sites_fractional": [["O", 0.1983, 0.0191, 0.4969], ["O", 0.6217, 0.7399, 0.8385], ["O", 0.1395, 0.1301, 0.2637], ["O", 0.1962, 0.9936, 0.9937], ["O", 0.7923, 0.2003, 0.0985], ["O", 0.267, 0.2647, 0.4714], ["Sc", 0.9889, 0.8108, 0.1149], ["Sc", 0.3963, 0.3727, 0.1115], ["Sc", 0.509, 0.8984, 0.273], ["O", 0.9422, 0.6561, 0.5033], ["Sc", 0.3877, 0.3831, 0.6196], ["O", 0.8668, 0.7547, 0.2567], ["O", 0.0869, 0.8563, 0.2678], ["Sc", 0.204, 0.5801, 0.1062], ["Sc", 0.2522, 0.1304, 0.1005], ["O", 0.025, 0.5876, 0.1765], ["Sc", 0.4682, 0.2419, 0.8661], ["Y", 0.9336, 0.5529, 0.8709], ["O", 0.451, 0.4697, 0.4553], ["O", 0.1507, 0.7345, 0.0147], ["Sc", 0.9697, 0.1397, 0.1594], ["Sc", 0.8139, 0.5514, 0.5974], ["Sc", 0.0385, 0.0001, 0.3953], ["O", 0.7588, 0.4876, 0.279], ["O", 0.0965, 0.3436, 0.7041], ["O", 0.305, 0.6501, 0.245], ["Sc", 0.9259, 0.2847, 0.6737], ["O", 0.2089, 0.4023, 0.1703], ["O", 0.0887, 0.6238, 0.7401], ["O", 0.4256, 0.7343, 0.5123], ["Sc", 0.278, 0.8514, 0.0888], ["O", 0.3229, 0.2602, 0.7394], ["O", 0.6341, 0.583, 0.0538], ["O", 0.8864, 0.0822, 0.3152], ["Sc", 0.1773, 0.1753, 0.6139], ["O", 0.3151, 0.2648, 0.9854], ["Sc", 0.3043, 0.0943, 0.3601], ["O", 0.1595, 0.1029, 0.7846], ["O", 0.9506, 0.9822, 0.0577], ["Sc", 0.5288, 0.5635, 0.8844], ["O", 0.3817, 0.546, 0.0165], ["O", 0.6729, 0.6674, 0.5419], ["O", 0.1037, 0.4617, 0.9489], ["Sc", 0.0285, 0.0331, 0.8934], ["Sc", 0.6544, 0.3134, 0.6605], ["Sc", 0.3043, 0.868, 0.5478], ["Sc", 0.5653, 0.0357, 0.5522], ["O", 0.701, 0.9211, 0.6215], ["O", 0.7752, 0.1924, 0.5801], ["O", 0.518, 0.2276, 0.5456], ["Sc", 0.4896, 0.6311, 0.1645], ["O", 0.9507, 0.9092, 0.7682], ["Sc", 0.0118, 0.4047, 0.1033], ["Sc", 0.3111, 0.6065, 0.4428], ["O", 0.6941, 0.426, 0.5114], ["O", 0.6002, 0.991, 0.143], ["O", 0.1428, 0.5089, 0.4032], ["O", 0.5529, 0.3278, 0.0139], ["O", 0.2064, 0.8437, 0.7135], ["O", 0.0699, 0.216, 0.0175], ["O", 0.9395, 0.4117, 0.5335], ["O", 0.9832, 0.3158, 0.2627], ["Sc", 0.54, 0.7592, 0.6629], ["Sc", 0.0483, 0.68, 0.3514], ["O", 0.5213, 0.4149, 0.7565], ["O", 0.8722, 0.7156, 0.9886], ["O", 0.8994, 0.1486, 0.8088], ["O", 0.4442, 0.9337, 0.6718], ["Sc", 0.7128, 0.085, 0.2417], ["O", 0.3522, 0.8314, 0.9135], ["Sc", 0.6848, 0.3758, 0.1333], ["Sc", 0.8005, 0.6157, 0.1465], ["O", 0.3773, 0.2341, 0.2469], ["Sc", 0.0253, 0.7756, 0.6429], ["O", 0.4571, 0.8019, 0.118], ["O", 0.6334, 0.1922, 0.7979], ["O", 0.4287, 0.9823, 0.4319], ["Y", 0.8297, 0.3104, 0.3999], ["Sc", 0.3065, 0.9819, 0.8201], ["O", 0.8472, 0.4552, 0.0405], ["O", 0.8152, 0.4231, 0.7456], ["Sc", 0.0977, 0.505, 0.5903], ["O", 0.7263, 0.9669, 0.9078], ["Sc", 0.1723, 0.2982, 0.8711], ["O", 0.9362, 0.9038, 0.515], ["O", 0.8594, 0.6794, 0.7284], ["O", 0.0042, 0.1471, 0.5587], ["O", 0.441, 0.0646, 0.912], ["O", 0.6562, 0.2504, 0.2977], ["Sc", 0.158, 0.3389, 0.3316], ["Sc", 0.2536, 0.6993, 0.8196], ["Sc", 0.7975, 0.8108, 0.8421], ["Sc", 0.8609, 0.0269, 0.639], ["O", 0.3362, 0.9908, 0.2038], ["Sc", 0.4948, 0.3077, 0.3711], ["Y", 0.7684, 0.8116, 0.4326], ["O", 0.2746, 0.5183, 0.609], ["O", 0.4202, 0.6492, 0.7634], ["O", 0.6547, 0.9727, 0.3829], ["Y", 0.5454, 0.9032, 0.9658], ["Sc", 0.7528, 0.1411, 0.9214], ["O", 0.5991, 0.7141, 0.2992], ["Sc", 0.613, 0.5531, 0.3999], ["O", 0.5193, 0.4495, 0.2351], ["O", 0.1718, 0.7391, 0.4898]]}, "structure_after_r2scan": {"lattice_angstrom": [[11.112, 0.082, -0.017], [0.082, 10.862, -0.324], [-0.017, -0.324, 10.701]], "sites_fractional": [["O", 0.2014, 0.0219, 0.4956], ["O", 0.6262, 0.7455, 0.839], ["O", 0.1431, 0.1346, 0.2638], ["O", 0.1949, 0.991, 0.991], ["O", 0.7982, 0.1999, 0.0962], ["O", 0.2581, 0.2709, 0.4796], ["Sc", 0.9933, 0.8079, 0.1196], ["Sc", 0.4017, 0.3678, 0.1112], ["Sc", 0.5115, 0.9021, 0.2731], ["O", 0.9492, 0.6505, 0.5116], ["Sc", 0.3827, 0.3855, 0.6194], ["O", 0.8704, 0.7557, 0.2629], ["O", 0.0847, 0.8584, 0.277], ["Sc", 0.2086, 0.5741, 0.0994], ["Sc", 0.2551, 0.131, 0.1006], ["O", 0.0369, 0.5892, 0.1813], ["Sc", 0.4638, 0.2324, 0.8567], ["Y", 0.9341, 0.5558, 0.8761], ["O", 0.4476, 0.4692, 0.4586], ["O", 0.1493, 0.7323, 0.0246], ["Sc", 0.9735, 0.1429, 0.1618], ["Sc", 0.8133, 0.5541, 0.5986], ["Sc", 0.0363, 0.0042, 0.4027], ["O", 0.7581, 0.4918, 0.2814], ["O", 0.0901, 0.3454, 0.7105], ["O", 0.3156, 0.6364, 0.2463], ["Sc", 0.9214, 0.286, 0.6783], ["O", 0.2149, 0.3986, 0.1672], ["O", 0.0851, 0.6279, 0.7443], ["O", 0.4291, 0.7331, 0.5012], ["Sc", 0.2783, 0.8498, 0.0811], ["O", 0.3179, 0.2625, 0.7361], ["O", 0.632, 0.5757, 0.0473], ["O", 0.8888, 0.0915, 0.3174], ["Sc", 0.1732, 0.1785, 0.6174], ["O", 0.3176, 0.2604, 0.9836], ["Sc", 0.3063, 0.0982, 0.3642], ["O", 0.1574, 0.1055, 0.7878], ["O", 0.958, 0.979, 0.0591], ["Sc", 0.5324, 0.5657, 0.8789], ["O", 0.3879, 0.5346, 0.0104], ["O", 0.6764, 0.6714, 0.5416], ["O", 0.1034, 0.4633, 0.9539], ["Sc", 0.0244, 0.043, 0.8964], ["Sc", 0.6528, 0.3173, 0.657], ["Sc", 0.308, 0.8707, 0.5398], ["Sc", 0.5634, 0.0424, 0.5669], ["O", 0.6998, 0.9264, 0.621], ["O", 0.778, 0.1974, 0.5761], ["O", 0.5146, 0.2324, 0.5393], ["Sc", 0.4883, 0.6286, 0.1623], ["O", 0.9454, 0.913, 0.7716], ["Sc", 0.0103, 0.4107, 0.1089], ["Sc", 0.3089, 0.6034, 0.44], ["O", 0.6883, 0.426, 0.5083], ["O", 0.597, 0.9892, 0.1437], ["O", 0.1452, 0.5071, 0.4078], ["O", 0.5662, 0.2987, 0.0096], ["O", 0.2074, 0.84, 0.706], ["O", 0.0701, 0.2159, 0.0169], ["O", 0.9362, 0.4108, 0.5399], ["O", 0.9873, 0.3208, 0.265], ["Sc", 0.5429, 0.7621, 0.6591], ["Sc", 0.0469, 0.6821, 0.356], ["O", 0.5175, 0.4074, 0.7619], ["O", 0.8663, 0.7173, 0.9973], ["O", 0.8866, 0.1535, 0.8118], ["O", 0.4429, 0.9323, 0.6729], ["Sc", 0.7188, 0.0802, 0.2368], ["O", 0.3493, 0.8201, 0.9056], ["Sc", 0.6909, 0.3724, 0.1317], ["Sc", 0.7848, 0.6237, 0.1517], ["O", 0.3768, 0.238, 0.2509], ["Sc", 0.0237, 0.7781, 0.6474], ["O", 0.4562, 0.7973, 0.1152], ["O", 0.6178, 0.1703, 0.7662], ["O", 0.4303, 0.9858, 0.4346], ["Y", 0.8319, 0.308, 0.398], ["Sc", 0.2975, 0.9739, 0.8221], ["O", 0.8489, 0.4592, 0.0442], ["O", 0.8045, 0.4268, 0.7477], ["Sc", 0.0947, 0.5011, 0.5917], ["O", 0.7189, 0.9763, 0.9149], ["Sc", 0.1734, 0.2977, 0.8757], ["O", 0.9352, 0.9021, 0.5146], ["O", 0.8599, 0.6801, 0.7358], ["O", 0.002, 0.1417, 0.5645], ["O", 0.433, 0.0605, 0.9118], ["O", 0.662, 0.2494, 0.292], ["Sc", 0.1643, 0.3357, 0.327], ["Sc", 0.2621, 0.6845, 0.786], ["Sc", 0.7983, 0.8168, 0.8533], ["Sc", 0.856, 0.0294, 0.6421], ["O", 0.3384, 0.9932, 0.2017], ["Sc", 0.5058, 0.3079, 0.3688], ["Y", 0.764, 0.8156, 0.4324], ["O", 0.2704, 0.5293, 0.6258], ["O", 0.4371, 0.6463, 0.7479], ["O", 0.6565, 0.9782, 0.382], ["Y", 0.5395, 0.903, 0.9626], ["Sc", 0.7325, 0.1512, 0.9165], ["O", 0.6121, 0.7128, 0.2907], ["Sc", 0.6094, 0.5552, 0.4003], ["O", 0.5266, 0.4481, 0.2333], ["O", 0.177, 0.7413, 0.4843]]}, "run_times": ["r²SCAN and HSE06 on the channel's crystal in our DFT code (4 atoms): 11 s on 16 vCPUs (Intel Xeon).", "melt and quench of the insulator on the channel with PET-MAD, 10 runs (287 atoms): 735 to 1,824 s each on 16 vCPUs (AMD EPYC, Intel Xeon).", "r²SCAN relaxation of the stack in our DFT code, 10 runs (377 atoms): 282 to 968 s each on 16 vCPUs (AMD EPYC, Intel Xeon).", "melt, quench and vibrations of the glass with PET-MAD, on its energy's gradient, 6 runs (105 atoms): 3,135 to 3,228 s each on 4 vCPUs (AMD EPYC).", "r²SCAN relaxation of the glass in our DFT code, 6 runs (105 atoms): 88 to 279 s each on 16 vCPUs (AMD EPYC, Intel Xeon).", "levels of the glass in our DFT code, once with HSE06 and twice with dielectric-dependent PBE0, 6 runs (105 atoms): 255 to 567 s each on 16 vCPUs (AMD EPYC, Intel Xeon)."]}